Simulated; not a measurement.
{"formula": "Sr", "space_group": "Fm-3m", "property": "relaxed structure and ground state", "method": {"name": "LAK", "program": "VASP 6.6.1", "in_general": "The crystal is relaxed with density functional theory in VASP, a plane-wave PAW code, using LAK, a meta-GGA functional, with spin. DFT starts from a learned potential's guess (PET-MAD or PET-OMat) where that lies near the starting structure, and from the starting structure too where the guess goes far. A few collinear magnetic orders are tried wherever a moment survives, and the relaxation keeps the starting symmetry unless such an order lowers it. All this is at 0 K, for perfectly ordered crystals, without zero-point energy, spin–orbit coupling, a Hubbard U or long-range dispersion forces. VASP gives the energies, forces and stresses, and our own optimiser moves the atoms and the cell, with the stress corrected for the finite cutoff."}, "structure": {"cell": {"a": 6.116}, "sites": [["Sr", "4a", 0, 0, 0]], "relaxed_in": "LAK", "starting_structure": "a measured one from the Crystallography Open Database", "before_relaxation": {"space_group": "Fm-3m", "cell": {"a": 6.085}, "sites": [["Sr", "4a", 0, 0, 0]]}}, "values": {"volume_Å3_per_atom": 57.2, "density_g_per_cm3": 2.54, "formation_energy_eV_per_atom": 0.0, "band_gap_eV": 0.0, "magnetic_order": "none"}, "measured": ["Measured at an unlisted temperature: a = 6.085 Å (Wyckoff, Crystal Structures, volume 1, 1963; COD 9008484). The relaxed volume is 1.5% larger."], "notes_on_the_results": {"notes": ["Relaxed Sr: space group Fm-3m, 1 atom in the primitive cell, 57.20 Å³ per atom, 2.54 g/cm³", "Neighbours: Sr has 12 Sr at 4.32 Å [cuboctahedron].", "Formation energy: 0.000 eV per atom, from fcc Sr (space group Fm-3m).", "Magnetism: no moments survive from a start with parallel spins.", "Band gap (LAK): none, so it is a metal. The density of states at the Fermi level, averaged over about 0.1 eV, is 1.46 per eV per atom."]}, "run_times": {"this_calculation": ["VASP, LAK single point (1 atom, 5×5×5 k-mesh, spin-polarised, light settings): 84 s on 4 vCPUs (AMD EPYC).", "The learned potential PET-OMat, finite-difference Hessian to precondition DFT's relaxation, 3 runs (1 atom): 9 s each on 4 vCPUs (Intel Xeon), summing to 27 s.", "VASP, LAK relaxation, 3 runs (1 atom, 3 steps): from 1.9 min (12×12×12 k-mesh) to 2.8 min (1,024 k-points) on 4 vCPUs (AMD EPYC), summing to 6.9 min.", "VASP, LAK single point with band energies (1 atom, 9×9×9 k-mesh, bands at 72 k-points): 69 s on 4 vCPUs (AMD EPYC).", "Together these used 40 vCPU-minutes."]}}